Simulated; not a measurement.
{"formula": "CuAsO2", "space_group": "P-1", "property": "effective masses", "method": {"name": "r²SCAN+rVV10 without spin–orbit coupling or phonons, as the bare bands' conductivity masses, averaged over each edge's carriers at 300 K", "program": "The DFT code and BoltzTraP2 26.3.1"}, "notes": ["By the lengths of its bonds it only just counts as layered, so the mass within its layers needn't be that of separate sheets.", "A carrier's mass is the harmonic mean over directions.", "The distance to the next band is the least at one k-point, among the states within 0.1 eV of the edge.", "Coordinates of k are in the reciprocal axes of the conventional cell.", "The remaining notes are on the crystal's structure and ground state.", "r²SCAN binds monovalent Cu in oxides too weakly against divalent Cu and the metal, by about 0.1 eV for each Cu atom in our test against measurement. So it makes Cu₂O unstable against CuO and Cu, though the real one is stable.", "r²SCAN+rVV10 puts Cu's and Ag's filled d levels too high, so such a compound's gap is typically 0.8 to 1.5 eV too narrow, and can close."], "caution": "Some of these results are doubtful; see the notes after them.", "structure": {"cell": {"a": 4.616, "b": 5.132, "c": 5.552, "alpha": 61.77, "beta": 71.4, "gamma": 75.54}, "sites": [["Cu", "2i", 0.0626, 0.2171, 0.0415], ["As", "2i", 0.3737, 0.3203, 0.4176], ["O", "2i", 0.2634, 0.895, 0.6514], ["O", "2i", 0.3969, 0.3174, 0.7387]], "relaxed_in": "r²SCAN+rVV10", "starting_structure": "a calculated one from the Alexandria database"}, "values": {"electron_mass_mₑ": 1.0, "electron_masses_by_direction_mₑ": {"at 8° from the normal to the ab plane": 0.62, "at 14° from [1−10]": 0.99, "at 18° from [110]": 2.7}, "electron_mass_within_layers_mₑ": 1.0, "electron_density_of_states_mass_mₑ": 1.4, "effective_density_of_conduction_states_at_300_K_per_cm3": 3.9e+19, "conduction_bottom_at": "zone-boundary point k = (0.5, 0, 0.5)", "distance_to_the_next_conduction_band_eV": 0.96, "hole_mass_mₑ": 1.2, "hole_masses_by_direction_mₑ": {"at 23° from [110]": 0.49, "at 14° from [10−1]": 2.5, "at 9° from [1−11]": 22}, "hole_mass_within_layers_mₑ": 0.83, "hole_density_of_states_mass_mₑ": 4.1, "effective_density_of_valence_states_at_300_K_per_cm3": 2.1e+20, "valence_top_at": "Γ", "distance_to_the_next_valence_band_eV": 0.83}, "ground_state": {"method": "r²SCAN+rVV10", "program": "dft", "energy_above_hull_meV_per_atom": 117, "magnetic_order": "none"}, "notes_on_the_results": {"notes": ["HSE06 puts the valence top near k = (0.17, −0.03, 0.17), so the holes' masses may differ from these.", "The gap of these bands, 1.34 eV, is well under HSE06's with spin–orbit coupling, 2.37, so their edges may be other states than the real ones, or have other shapes."], "on_the_method": {"known_error": "These bands' gap is far from HSE06's, which our tests don't cover, and a light band's mass can then be off by a factor of two or more."}}, "run_times": {"this_property": ["r²SCAN+rVV10 single point with band energies, 5 runs (8 atoms, 80 k-points): from 7 s (bands at 253 k-points) to 9 s (bands at 320 k-points) on 16 vCPUs (AMD EPYC), summing to 40 s.", "r²SCAN+rVV10 single point with band energies (8 atoms, 80 k-points, bands at 1 k-point): 6 s on 4 vCPUs (AMD EPYC).", "BoltzTraP2, band interpolation and Boltzmann transport (8 atoms, 2 bands, 778 irreducible k-points): 19 s on 4 vCPUs (AMD EPYC).", "Together these used 12 vCPU-minutes."]}}